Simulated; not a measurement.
{"formula": "AgAlSiSe4", "space_group": "I-4", "property": "point defect", "of": {"defect": "Ag vacancy"}, "method": {"name": "DD-RSH-CAM supercell at one k-point, with the atoms held where r²SCAN+rVV10 left them after a search in PBEsol, and corrected for its size", "program": "VASP 6.6.1, with our DFT code for the band gap and the permittivities, and pydefect 0.10.1 for the correction"}, "notes": ["Charges from +1 to −1 were calculated, in a supercell of 56 atoms whose images lie 11.5 Å apart. There, at one mean-value k-point, away from Γ, VASP relaxed six defect structures with PBEsol, and then, with r²SCAN+rVV10, the best at each charge that the defect held. A relaxation stops, often at its first step in the second functional, once it is predicted to gain under 4 meV more in the first or 8 meV in the second, and that gain is counted. One that runs out of steps may have up to 50 meV left. The size correction (after Kumagai and Oba) uses a static permittivity of 8.5 to 8.7 by axis.", "The remaining notes are on the crystal's structure and ground state.", "r²SCAN+rVV10 puts Cu's and Ag's filled d levels too high, so such a compound's gap is typically 0.6 to 1.1 eV too narrow, and can close."], "values": {"host_band_gap_eV": 3.45, "stable_charges": [0, -1], "further_charges_may_be_stable": true, "transition_levels": [{"charges": "0/-1", "above_valence_band_eV": 0.31, "below_conduction_band_eV": 3.15}]}, "structure": {"cell": {"a": 5.766, "c": 10.184}, "sites": [["Ag", "2a", 0, 0, 0], ["Al", "2c", 0, 0.5, 0.25], ["Si", "2b", 0, 0, 0.5], ["Se", "8g", 0.2166, 0.2304, 0.6354]], "relaxed_in": "r²SCAN+rVV10", "starting_structure": "a guess, made by putting other elements into a structure that a learned potential had relaxed, and scaling its cell"}, "ground_state": {"method": "r²SCAN+rVV10", "program": "our DFT code", "energy_above_hull_meV_per_atom": 0, "magnetic_order": "none"}, "notes_on_the_results": {"notes": ["VASP then ran DD-RSH-CAM on two of the defect's structures and on the perfect cell, with the atoms held. Those are the states that were stable in r²SCAN or might become so, and the hybrid hasn't tested any other charge. The valence-band top is the perfect cell's highest level, moved by r²SCAN's step from its k-point to the true top, and the gap of 3.5 eV is DD-RSH-CAM's by our DFT code. DD-RSH-CAM's share of exact exchange falls from 100% at short range to 16% at long range, which is the inverse of the crystal's electronic permittivity, and is half way between at 0.4 Å.", "As the Fermi level rises through the gap, the defect's charge goes from 0 to −1. (0/−1) lies 0.31 eV above the valence-band top and 3.15 eV below the conduction-band bottom. No positive state was found to be stable in the gap (but no starting structure put a second hole into the first one's distortion).", "Counting from the valence-band top, the study from r²SCAN+rVV10's energies, in HSE06's gap of 2.9 eV, has (0/−1) at 0.14 eV. That puts (0/−1) 2.79 eV below HSE06's conduction-band bottom. That study's energy at a charge of 0 isn't plain r²SCAN's, whose self-interaction tends to spread a carrier. The trapped hole's energy is taken from its orbital, as calculated in the same structure without that carrier.", "At a charge of −1, its 4 nearest Se (at first 2.64 Å away) move about 0.2 Å inwards. At a charge of 0, with one unpaired electron and 74% of the atoms' spin on two Se, its 4 nearest Se (at first 2.64 Å away) move by 0.1 to 0.5 Å inwards."], "on_the_method": {"known_error": "This sort of defect wasn't checked systematically, but donors' levels deeper than 0.1 eV were 0.4 eV from measured ones on average, and anion vacancies' 0.2 eV."}}, "run_times": {"this_property": ["Our DFT code, r²SCAN DFPT permittivity and Born charges with their ground state (7 atoms, 5×5×5 k-mesh, further k-points of its own for the field's response): 17 s on 16 vCPUs (AMD EPYC).", "Our DFT code, RPA@r²SCAN dielectric matrix at one q-point with its ground state (7 atoms, 4 k-points, 706 empty bands, 150 eV screening cutoff): 18 s on 16 vCPUs (Intel Xeon).", "Our DFT code, DD-RSH-CAM single point (7 atoms, 4×4×4 k-mesh): 44 s on 16 vCPUs (Intel Xeon).", "Our DFT code, DD-RSH-CAM's screened stand-in single point with band energies (7 atoms, 4×4×4 k-mesh, bands at 4 k-points): 61 s on 16 vCPUs (Intel Xeon).", "Our DFT code, r²SCAN single point, 2 runs (7 atoms): 13 s (245 k-points) and 14 s (4×4×4 k-mesh) on 4 vCPUs (AMD EPYC).", "Our DFT code, r²SCAN single point with band energies, 2 runs (7 atoms, 4×4×4 k-mesh): 12 s (bands at 19 k-points) and 20 s (bands at 63 k-points) on 4 vCPUs (AMD EPYC).", "Our DFT code, HSE06 single point with band energies (7 atoms, 4×4×4 k-mesh, bands at 4 k-points): 25 s on 16 vCPUs (AMD EPYC).", "Our DFT code, r²SCAN single point with band energies (7 atoms, 5×5×5 k-mesh, bands at 4 k-points): 6 s on 4 vCPUs (AMD EPYC).", "Our DFT code, r²SCAN DFPT Γ-point phonons, permittivity and Born charges with their ground state (7 atoms, 5×5×5 k-mesh, further k-points of its own for the field's response): 29 s on 16 vCPUs (Intel Xeon).", "pydefect, finite-size charge corrections, 10 runs: 2 s each on 4 vCPUs, summing to 20 s.", "Its runs, timed or not, include those on the perfect crystal, and the semilocal search for the defect's structures."]}}